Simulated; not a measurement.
{"formula": "RbLiPbS2", "space_group": "C2/m", "property": "effective masses", "method": {"name": "r²SCAN+rVV10 without spin–orbit coupling or phonons, as the bare bands' conductivity masses, averaged over each edge's carriers at 300 K", "program": "The DFT code and BoltzTraP2 26.3.1", "known_error": "In our tests against HSE06 with spin–orbit coupling, r²SCAN's mean masses were 8% off for the electrons of 12 semiconductors and 13% off for the holes of nine, which were mostly too light."}, "notes": ["The layers lie in the bc plane.", "A carrier's mass is the harmonic mean over directions.", "The distance to the next band is the least at one k-point, among the states within 0.1 eV of the edge.", "Spin–orbit coupling on its heavy atoms can change the masses markedly.", "Coordinates of k are in the reciprocal axes of the conventional cell.", "The remaining notes are on the crystal's structure and ground state.", "The gap in r²SCAN+rVV10 is typically 20 to 30% too narrow, by our tests.", "With spin–orbit coupling a gap in r²SCAN+rVV10 is usually too narrow, so it needn't be nearer the real one than the gap without."], "structure": {"cell": {"a": 14.896, "b": 4.204, "c": 9.006, "beta": 86.95}, "sites": [["Rb", "4i", 0.1754, 0, 0.1913], ["Li", "4i", 0.195, 0, 0.5703], ["Pb", "4i", 0.4504, 0, 0.266], ["S", "4i", 0.1486, 0, 0.8346], ["S", "4i", 0.3602, 0, 0.5239]], "relaxed_in": "r²SCAN+rVV10", "starting_structure": "a calculated one from the Alexandria database"}, "values": {"electron_mass_mₑ": 0.39, "electron_masses_by_direction_mₑ": {"along b": 0.22, "at 19° from [101]": 0.52, "at 9° from [10−1]": 0.74}, "electron_mass_within_layers_mₑ": 0.32, "electron_density_of_states_mass_mₑ": 0.42, "effective_density_of_conduction_states_at_300_K_per_cm3": 6.9e+18, "conduction_bottom_at": "zone-boundary point k = (1, 0, 0)", "distance_to_the_next_conduction_band_eV": 0.81, "hole_mass_mₑ": 2.4, "hole_masses_by_direction_mₑ": {"at 3° from a": 1.4, "along b": 2.1, "at 3° from the normal to the ab plane": 18}, "hole_mass_within_layers_mₑ": 3.7, "hole_density_of_states_mass_mₑ": 4.9, "effective_density_of_valence_states_at_300_K_per_cm3": 2.7e+20, "valence_top_at": "near k = (1, 0.17, 0)", "distance_to_the_next_valence_band_eV": 0.21}, "ground_state": {"method": "r²SCAN+rVV10", "program": "dft", "energy_above_hull_meV_per_atom": 21, "magnetic_order": "none"}, "run_times": {"this_property": ["r²SCAN+rVV10 single point with band energies, 6 runs (10 atoms, 40 k-points): from 4 s (bands at 47 k-points) to 22 s (bands at 320 k-points) on 16 vCPUs, summing to 75 s.", "r²SCAN+rVV10 single point with band energies (10 atoms, 40 k-points, bands at 1 k-point): 7 s on 4 vCPUs (Intel Xeon).", "BoltzTraP2, band interpolation and Boltzmann transport (10 atoms, 3 bands, 612 irreducible k-points): 37 s on 4 vCPUs (AMD EPYC).", "Together these used 23 vCPU-minutes."]}}